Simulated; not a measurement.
{"material": "In₀.₃₁₂₅Ga₀.₆₈₇₅P₀.₄₃₇₅Sb₀.₅₆₂₅/Zn₀.₃₇₅Cd₀.₆₂₅Se on InP(110)", "family": "junctions between semiconductors of different families", "design": {"substrate": "InP", "face": "110", "first": "In0.3125Ga0.6875P0.4375Sb0.5625", "second": "Zn0.375Cd0.625Se"}, "junction": "In₀.₃₁₂₅Ga₀.₆₈₇₅P₀.₄₃₇₅Sb₀.₅₆₂₅/Zn₀.₃₇₅Cd₀.₆₂₅Se on InP(110)", "substrate": "InP", "face": "110", "method": "VASP. Each layer is strained to the substrate's lattice and relaxed in r²SCAN+rVV10. Its band edges are HSE06's, plus the shift that spin–orbit coupling gives the valence edge in r²SCAN. A superlattice of the two, relaxed in r²SCAN, lines them up. An alloy's conduction edge is the centre of its lowest unfolded valley. Its valence edge comes from the centre of its cell's three top levels, split again by the standard three-band formula, with its parents' calculated splitting under this strain and the cell's own strength of spin–orbit coupling.", "check_against_measurements": {"summary": "Against 14 measured junctions between families, the barrier for holes missed by 0.38 eV on average and by up to 0.75. Ten have germanium or its tin alloy as one side, six of them from one laboratory, and all ten steps came out too large in size. Only two join a III–V to a II–VI, and both came out about 0.2 eV too small. The other two, with silicon and copper chloride, came out 0.6 eV too small, and silicon-rich layers were left out of these rules after that was seen. Ten were measured on (001), where the offset depends on the interface's make-up, and all were calculated on (110). Barriers for electrons missed by 0.34 on average, their changes were no better than predicting none, and the gaps weren't scored.", "properties": {"barrier for holes": {"bar": "missed, with values 0.38 eV off on average against a bar of 0.34, though its error in a change is 0.17 where predicting no change has 0.49", "least_change_taken_as_resolved": "0.65 eV"}}, "failed": {"barrier for electrons": "an error in a change of 0.34 eV, against a bar of 0.17 and 0.33 for predicting no change"}}, "limits": "The atoms are at rest and the interfaces abrupt. Each layer is taken as coherent and uniform, whether or not it could be grown so. This method's gaps are mostly too small, by up to about 0.3 eV in cubic III–V compounds, 0.5 in cubic II–VI ones and 0.9 in ZnO, so it can close a narrow gap that is really open. Real interfaces between families mix and dope each other, which is left out. Against the centre of the top levels in cells of 256 atoms, in r²SCAN without spin–orbit coupling, an alloy's valence edge was mostly within 0.04 eV, but up to 0.12 too low in alloys of very unlike anions, whose highest, partly localised level lay up to 0.18 above it. The small cell also mixes the valleys, so the conduction edge can lie 0.3 eV above the cell's lowest level, and is then uncertain by about 0.1.", "definition": "A barrier is the step in energy that a carrier meets in passing from the first layer into the second, as the mean of the superlattice's two interfaces. For electrons it is the second layer's conduction edge less the first's, and for holes the first layer's valence edge less the second's.", "barriers_eV": {"HSE06": {"electrons": -0.464, "holes": 1.21}, "HSE06 with spin–orbit coupling": {"electrons": -0.464, "holes": 1.236}}, "alignment_as_calculated": "of type II, with electrons in the second layer and holes in the first, whose edges lie 0.40 eV apart (within the method's error of touching), though its smaller barrier is near enough to zero for the method's error to change the type", "first_layer": {"material": "In0.3125Ga0.6875P0.4375Sb0.5625", "cell": "one special quasirandom structure of 32 atoms", "unstrained_a_by_Vegards_law_A": 5.949, "mean_strain_in_plane_percent": -1.08, "strain_along_growth_axis_percent": 0.73, "mean_tensile_stress_in_plane_GPa": -1.1, "mean_bond_lengths_A": {"Ga–P": 2.402, "Ga–Sb": 2.624, "In–P": 2.551, "In–Sb": 2.762}, "band_gap_eV": {"HSE06": 0.993, "HSE06 with spin–orbit coupling": 0.86}, "HSE06_valleys_above_conduction_edge_eV": {"Γ": [0.0], "L": [0.39, 0.38, 0.23, 0.21], "Δ": [0.62, 0.63, 0.32], "X": [0.69, 0.69, 0.35]}, "splitting_of_top_two_valence_bands_from_its_parents_under_this_strain_eV": 0.08, "small_cells_own_highest_level_above_the_valence_edge_eV": 0.158, "structure_before_relaxing": {"cell_A": [[8.323, 0.0, 0.0], [0.0, 11.77, 0.0], [0.0, 0.0, 8.468]], "symbols": ["In", "Sb", "In", "P", "Ga", "P", "Ga", "P", "Ga", "Sb", "Ga", "Sb", "In", "P", "Ga", "P", "Ga", "Sb", "In", "Sb", "Ga", "Sb", "In", "P", "Ga", "Sb", "Ga", "Sb", "Ga", "P", "Ga", "Sb"], "positions_A": [[0.0, 0.0, 1.058], [0.0, 1.471, 3.175], [2.081, 2.942, 3.175], [2.081, 4.414, 1.058], [0.0, 0.0, 5.292], [0.0, 1.471, 7.409], [2.081, 2.942, 7.409], [2.081, 4.414, 5.292], [0.0, 5.885, 1.058], [0.0, 7.356, 3.175], [2.081, 8.828, 3.175], [2.081, 10.299, 1.058], [0.0, 5.885, 5.292], [0.0, 7.356, 7.409], [2.081, 8.828, 7.409], [2.081, 10.299, 5.292], [4.161, 0.0, 1.058], [4.161, 1.471, 3.175], [6.242, 2.942, 3.175], [6.242, 4.414, 1.058], [4.161, 0.0, 5.292], [4.161, 1.471, 7.409], [6.242, 2.942, 7.409], [6.242, 4.414, 5.292], [4.161, 5.885, 1.058], [4.161, 7.356, 3.175], [6.242, 8.828, 3.175], [6.242, 10.299, 1.058], [4.161, 5.885, 5.292], [4.161, 7.356, 7.409], [6.242, 8.828, 7.409], [6.242, 10.299, 5.292]]}, "structure_after_relaxing": {"cell_A": [[8.323, 0.0, 0.0], [0.0, 11.77, 0.0], [0.0, 0.0, 8.475]], "symbols": ["In", "Sb", "In", "P", "Ga", "P", "Ga", "P", "Ga", "Sb", "Ga", "Sb", "In", "P", "Ga", "P", "Ga", "Sb", "In", "Sb", "Ga", "Sb", "In", "P", "Ga", "Sb", "Ga", "Sb", "Ga", "P", "Ga", "Sb"], "positions_A": [[0.034, 0.139, 0.884], [0.043, 1.471, 3.321], [2.116, 3.271, 3.143], [2.06, 4.533, 0.854], [0.189, -0.053, 5.468], [0.181, 1.551, 7.251], [2.024, 3.072, 7.375], [2.173, 4.466, 5.442], [0.174, 5.989, 0.863], [0.063, 7.343, 3.111], [2.078, 8.936, 3.383], [2.131, 10.141, 1.041], [0.015, 5.847, 5.436], [0.039, 7.398, 7.444], [2.091, 8.692, 7.301], [2.048, 10.195, 5.404], [4.145, -0.05, 1.03], [4.094, 1.331, 3.224], [6.179, 3.121, 3.352], [6.255, 4.593, 0.99], [3.983, -0.208, 5.355], [4.044, 1.417, 7.388], [6.357, 2.894, 7.27], [6.129, 4.569, 5.404], [3.985, 5.966, 0.854], [4.09, 7.271, 3.225], [6.234, 8.782, 3.179], [6.202, 10.176, 0.98], [4.122, 5.838, 5.486], [4.106, 7.315, 7.355], [6.214, 8.552, 7.407], [6.275, 10.223, 5.374]]}}, "second_layer": {"material": "Zn0.375Cd0.625Se", "cell": "one special quasirandom structure of 32 atoms", "unstrained_a_by_Vegards_law_A": 5.94, "mean_strain_in_plane_percent": -0.93, "strain_along_growth_axis_percent": 0.7, "mean_tensile_stress_in_plane_GPa": -0.9, "mean_bond_lengths_A": {"Cd–Se": 2.628, "Zn–Se": 2.462}, "band_gap_eV": {"HSE06": 1.739, "HSE06 with spin–orbit coupling": 1.631}, "HSE06_valleys_above_conduction_edge_eV": {"Γ": [0.0], "L": [1.7, 1.7, 1.59, 1.59], "X": [2.13, 2.13, 1.99], "Δ": [2.24, 2.24, 2.14]}, "splitting_of_top_two_valence_bands_from_its_parents_under_this_strain_eV": 0.055, "small_cells_own_highest_level_above_the_valence_edge_eV": -0.003, "structure_before_relaxing": {"cell_A": [[8.323, 0.0, 0.0], [0.0, 11.77, 0.0], [0.0, 0.0, 8.447]], "symbols": ["Zn", "Se", "Zn", "Se", "Cd", "Se", "Zn", "Se", "Zn", "Se", "Cd", "Se", "Zn", "Se", "Cd", "Se", "Cd", "Se", "Cd", "Se", "Cd", "Se", "Cd", "Se", "Zn", "Se", "Cd", "Se", "Cd", "Se", "Cd", "Se"], "positions_A": [[0.0, 0.0, 1.056], [0.0, 1.471, 3.168], [2.081, 2.942, 3.168], [2.081, 4.414, 1.056], [0.0, 0.0, 5.28], [0.0, 1.471, 7.392], [2.081, 2.942, 7.392], [2.081, 4.414, 5.28], [0.0, 5.885, 1.056], [0.0, 7.356, 3.168], [2.081, 8.828, 3.168], [2.081, 10.299, 1.056], [0.0, 5.885, 5.28], [0.0, 7.356, 7.392], [2.081, 8.828, 7.392], [2.081, 10.299, 5.28], [4.161, 0.0, 1.056], [4.161, 1.471, 3.168], [6.242, 2.942, 3.168], [6.242, 4.414, 1.056], [4.161, 0.0, 5.28], [4.161, 1.471, 7.392], [6.242, 2.942, 7.392], [6.242, 4.414, 5.28], [4.161, 5.885, 1.056], [4.161, 7.356, 3.168], [6.242, 8.828, 3.168], [6.242, 10.299, 1.056], [4.161, 5.885, 5.28], [4.161, 7.356, 7.392], [6.242, 8.828, 7.392], [6.242, 10.299, 5.28]]}, "structure_after_relaxing": {"cell_A": [[8.323, 0.0, 0.0], [0.0, 11.77, 0.0], [0.0, 0.0, 8.459]], "symbols": ["Zn", "Se", "Zn", "Se", "Cd", "Se", "Zn", "Se", "Zn", "Se", "Cd", "Se", "Zn", "Se", "Cd", "Se", "Cd", "Se", "Cd", "Se", "Cd", "Se", "Cd", "Se", "Zn", "Se", "Cd", "Se", "Cd", "Se", "Cd", "Se"], "positions_A": [[0.038, 0.074, 1.06], [0.118, 1.502, 3.051], [2.044, 3.023, 3.129], [2.074, 4.411, 1.057], [0.034, 0.095, 5.288], [0.115, 1.501, 7.526], [2.037, 3.024, 7.444], [1.95, 4.279, 5.287], [0.039, 5.824, 1.054], [0.012, 7.103, 3.171], [2.036, 8.763, 3.126], [1.967, 10.366, 1.058], [0.038, 5.813, 5.285], [0.013, 7.104, 7.398], [2.036, 8.763, 7.449], [2.08, 10.23, 5.287], [4.136, 0.076, 1.057], [4.052, 1.635, 3.172], [6.289, 3.004, 3.127], [6.237, 4.597, 1.057], [4.131, 0.081, 5.287], [4.048, 1.635, 7.402], [6.286, 3.003, 7.447], [6.341, 4.472, 5.287], [4.112, 5.828, 1.058], [4.158, 7.236, 3.051], [6.296, 8.776, 3.127], [6.364, 10.426, 1.057], [4.09, 5.832, 5.288], [4.159, 7.236, 7.524], [6.296, 8.777, 7.447], [6.246, 10.291, 5.287]]}}, "superlattice_before_relaxing": {"cell_A": [[8.323, 0.0, 0.0], [0.0, 11.77, 0.0], [0.0, 0.0, 33.868]], "symbols": ["In", "Sb", "In", "P", "Ga", "P", "Ga", "P", "Ga", "Sb", "Ga", "Sb", "In", "P", "Ga", "P", "Ga", "Sb", "In", "Sb", "Ga", "Sb", "In", "P", "Ga", "Sb", "Ga", "Sb", "Ga", "P", "Ga", "Sb", "In", "Sb", "In", "P", "Ga", "P", "Ga", "P", "Ga", "Sb", "Ga", "Sb", "In", "P", "Ga", "P", "Ga", "Sb", "In", "Sb", "Ga", "Sb", "In", "P", "Ga", "Sb", "Ga", "Sb", "Ga", "P", "Ga", "Sb", "Zn", "Se", "Zn", "Se", "Cd", "Se", "Zn", "Se", "Zn", "Se", "Cd", "Se", "Zn", "Se", "Cd", "Se", "Cd", "Se", "Cd", "Se", "Cd", "Se", "Cd", "Se", "Zn", "Se", "Cd", "Se", "Cd", "Se", "Cd", "Se", "Zn", "Se", "Zn", "Se", "Cd", "Se", "Zn", "Se", "Zn", "Se", "Cd", "Se", "Zn", "Se", "Cd", "Se", "Cd", "Se", "Cd", "Se", "Cd", "Se", "Cd", "Se", "Zn", "Se", "Cd", "Se", "Cd", "Se", "Cd", "Se"], "positions_A": [[0.034, 0.139, 0.884], [0.043, 1.471, 3.321], [2.116, 3.271, 3.143], [2.06, 4.533, 0.854], [0.189, 11.717, 5.468], [0.181, 1.551, 7.251], [2.024, 3.072, 7.375], [2.173, 4.466, 5.442], [0.174, 5.989, 0.863], [0.063, 7.343, 3.111], [2.078, 8.936, 3.383], [2.131, 10.141, 1.041], [0.015, 5.847, 5.436], [0.039, 7.398, 7.444], [2.091, 8.692, 7.301], [2.048, 10.195, 5.404], [4.145, 11.72, 1.03], [4.094, 1.331, 3.224], [6.179, 3.121, 3.352], [6.255, 4.593, 0.99], [3.983, 11.562, 5.355], [4.044, 1.417, 7.388], [6.357, 2.894, 7.27], [6.129, 4.569, 5.404], [3.985, 5.966, 0.854], [4.09, 7.271, 3.225], [6.234, 8.782, 3.179], [6.202, 10.176, 0.98], [4.122, 5.838, 5.486], [4.106, 7.315, 7.355], [6.214, 8.552, 7.407], [6.275, 10.223, 5.374], [0.034, 0.139, 9.358], [0.043, 1.471, 11.796], [2.116, 3.271, 11.617], [2.06, 4.533, 9.329], [0.189, 11.717, 13.943], [0.181, 1.551, 15.726], [2.024, 3.072, 15.85], [2.173, 4.466, 13.917], [0.174, 5.989, 9.338], [0.063, 7.343, 11.586], [2.078, 8.936, 11.858], [2.131, 10.141, 9.516], [0.015, 5.847, 13.911], [0.039, 7.398, 15.919], [2.091, 8.692, 15.775], [2.048, 10.195, 13.878], [4.145, 11.72, 9.504], [4.094, 1.331, 11.698], [6.179, 3.121, 11.827], [6.255, 4.593, 9.465], [3.983, 11.562, 13.83], [4.044, 1.417, 15.863], [6.357, 2.894, 15.745], [6.129, 4.569, 13.879], [3.985, 5.966, 9.329], [4.09, 7.271, 11.699], [6.234, 8.782, 11.653], [6.202, 10.176, 9.455], [4.122, 5.838, 13.961], [4.106, 7.315, 15.83], [6.214, 8.552, 15.882], [6.275, 10.223, 13.849], [0.038, 0.074, 18.01], [0.118, 1.502, 20.0], [2.044, 3.023, 20.078], [2.074, 4.411, 18.007], [0.034, 0.095, 22.237], [0.115, 1.501, 24.475], [2.037, 3.024, 24.393], [1.95, 4.279, 22.236], [0.039, 5.824, 18.004], [0.012, 7.103, 20.121], [2.036, 8.763, 20.076], [1.967, 10.366, 18.007], [0.038, 5.813, 22.234], [0.013, 7.104, 24.347], [2.036, 8.763, 24.398], [2.08, 10.23, 22.237], [4.136, 0.076, 18.006], [4.052, 1.635, 20.121], [6.289, 3.004, 20.076], [6.237, 4.597, 18.007], [4.131, 0.081, 22.237], [4.048, 1.635, 24.351], [6.286, 3.003, 24.397], [6.341, 4.472, 22.236], [4.112, 5.828, 18.008], [4.158, 7.236, 20.001], [6.296, 8.776, 20.076], [6.364, 10.426, 18.007], [4.09, 5.832, 22.237], [4.159, 7.236, 24.473], [6.296, 8.777, 24.396], [6.246, 10.291, 22.236], [0.038, 0.074, 26.469], [0.118, 1.502, 28.459], [2.044, 3.023, 28.537], [2.074, 4.411, 26.466], [0.034, 0.095, 30.696], [0.115, 1.501, 32.935], [2.037, 3.024, 32.852], [1.95, 4.279, 30.695], [0.039, 5.824, 26.463], [0.012, 7.103, 28.58], [2.036, 8.763, 28.535], [1.967, 10.366, 26.466], [0.038, 5.813, 30.693], [0.013, 7.104, 32.807], [2.036, 8.763, 32.857], [2.08, 10.23, 30.696], [4.136, 0.076, 26.466], [4.052, 1.635, 28.58], [6.289, 3.004, 28.535], [6.237, 4.597, 26.466], [4.131, 0.081, 30.696], [4.048, 1.635, 32.81], [6.286, 3.003, 32.856], [6.341, 4.472, 30.696], [4.112, 5.828, 26.467], [4.158, 7.236, 28.46], [6.296, 8.776, 28.535], [6.364, 10.426, 26.466], [4.09, 5.832, 30.696], [4.159, 7.236, 32.932], [6.296, 8.777, 32.855], [6.246, 10.291, 30.695]]}, "superlattice_after_relaxing": {"cell_A": [[8.323, 0.0, 0.0], [0.0, 11.77, 0.0], [0.0, 0.0, 33.868]], "symbols": ["In", "Sb", "In", "P", "Ga", "P", "Ga", "P", "Ga", "Sb", "Ga", "Sb", "In", "P", "Ga", "P", "Ga", "Sb", "In", "Sb", "Ga", "Sb", "In", "P", "Ga", "Sb", "Ga", "Sb", "Ga", "P", "Ga", "Sb", "In", "Sb", "In", "P", "Ga", "P", "Ga", "P", "Ga", "Sb", "Ga", "Sb", "In", "P", "Ga", "P", "Ga", "Sb", "In", "Sb", "Ga", "Sb", "In", "P", "Ga", "Sb", "Ga", "Sb", "Ga", "P", "Ga", "Sb", "Zn", "Se", "Zn", "Se", "Cd", "Se", "Zn", "Se", "Zn", "Se", "Cd", "Se", "Zn", "Se", "Cd", "Se", "Cd", "Se", "Cd", "Se", "Cd", "Se", "Cd", "Se", "Zn", "Se", "Cd", "Se", "Cd", "Se", "Cd", "Se", "Zn", "Se", "Zn", "Se", "Cd", "Se", "Zn", "Se", "Zn", "Se", "Cd", "Se", "Zn", "Se", "Cd", "Se", "Cd", "Se", "Cd", "Se", "Cd", "Se", "Cd", "Se", "Zn", "Se", "Cd", "Se", "Cd", "Se", "Cd", "Se"], "positions_A": [[-0.026, 0.187, 1.138], [0.027, 1.616, 3.493], [2.118, 3.372, 3.282], [2.076, 4.542, 0.976], [0.182, 11.826, 5.594], [0.177, 1.672, 7.366], [2.017, 3.203, 7.457], [2.156, 4.62, 5.537], [0.144, 5.897, 0.983], [0.04, 7.502, 3.089], [2.07, 9.08, 3.484], [2.127, 10.301, 1.177], [0.005, 6.023, 5.457], [0.034, 7.517, 7.517], [2.083, 8.815, 7.415], [2.036, 10.304, 5.517], [4.108, 11.912, 1.019], [4.085, 1.44, 3.274], [6.147, 3.224, 3.531], [6.222, 4.566, 1.125], [3.979, 11.653, 5.401], [4.043, 1.547, 7.412], [6.36, 3.027, 7.378], [6.127, 4.726, 5.529], [3.992, 5.926, 1.096], [4.072, 7.406, 3.337], [6.192, 8.94, 3.198], [6.126, 10.323, 0.984], [4.112, 5.979, 5.594], [4.102, 7.447, 7.463], [6.214, 8.678, 7.493], [6.275, 10.325, 5.44], [0.034, 0.27, 9.477], [0.042, 1.606, 11.904], [2.117, 3.401, 11.707], [2.06, 4.651, 9.414], [0.179, 11.819, 14.024], [0.161, 1.529, 15.891], [2.017, 3.023, 15.813], [2.167, 4.588, 14.017], [0.169, 6.099, 9.41], [0.072, 7.456, 11.662], [2.084, 9.051, 11.941], [2.135, 10.277, 9.612], [0.022, 5.998, 14.018], [0.047, 7.48, 16.076], [2.08, 8.778, 15.825], [2.057, 10.314, 13.953], [4.151, 11.856, 9.536], [4.09, 1.454, 11.737], [6.168, 3.245, 11.94], [6.251, 4.71, 9.577], [3.999, 11.685, 13.866], [4.085, 1.488, 15.911], [6.385, 2.968, 15.788], [6.146, 4.706, 13.988], [3.984, 6.082, 9.418], [4.083, 7.372, 11.785], [6.23, 8.875, 11.73], [6.202, 10.302, 9.544], [4.131, 5.981, 14.075], [4.139, 7.453, 15.951], [6.272, 8.685, 15.954], [6.278, 10.335, 13.909], [0.093, 0.072, 17.738], [0.124, 1.387, 19.837], [2.051, 2.915, 19.952], [2.074, 4.416, 17.918], [0.041, 0.013, 22.101], [0.124, 1.376, 24.369], [2.046, 2.898, 24.315], [1.96, 4.132, 22.147], [0.075, 5.958, 17.875], [0.032, 6.972, 20.134], [2.042, 8.624, 19.979], [1.97, 10.193, 17.853], [0.041, 5.648, 22.207], [0.022, 6.982, 24.281], [2.043, 8.654, 24.264], [2.087, 10.142, 22.111], [4.191, -0.147, 18.075], [4.077, 1.542, 20.093], [6.309, 2.941, 19.903], [6.276, 4.615, 17.867], [4.134, -0.003, 22.219], [4.052, 1.512, 24.346], [6.292, 2.874, 24.301], [6.342, 4.324, 22.129], [4.117, 5.936, 17.753], [4.179, 7.122, 19.91], [6.33, 8.636, 20.047], [6.444, 10.229, 17.918], [4.094, 5.693, 22.132], [4.159, 7.114, 24.362], [6.301, 8.65, 24.287], [6.252, 10.208, 22.154], [0.046, -0.056, 26.358], [0.119, 1.369, 28.348], [2.045, 2.881, 28.447], [2.076, 4.289, 26.387], [0.044, -0.017, 30.601], [0.135, 1.543, 32.756], [2.048, 3.097, 32.944], [1.965, 4.115, 30.618], [0.037, 5.703, 26.392], [0.008, 6.971, 28.506], [2.028, 8.638, 28.455], [1.964, 10.222, 26.368], [0.036, 5.603, 30.569], [0.026, 7.001, 32.625], [2.034, 8.696, 32.848], [2.065, 10.097, 30.626], [4.135, -0.075, 26.446], [4.047, 1.488, 28.556], [6.281, 2.858, 28.416], [6.234, 4.476, 26.367], [4.107, -0.051, 30.694], [3.978, 1.509, 32.848], [6.213, 2.93, 32.826], [6.321, 4.304, 30.591], [4.11, 5.714, 26.365], [4.163, 7.129, 28.357], [6.307, 8.664, 28.431], [6.371, 10.298, 26.358], [4.081, 5.665, 30.546], [4.116, 7.089, 32.789], [6.266, 8.63, 32.716], [6.244, 10.194, 30.577]]}, "run_times": ["r²SCAN+rVV10 relaxation of a strained layer in VASP, 2 runs (32 atoms): 1,103 to 2,410 s each on 16 vCPUs (AMD EPYC).", "r²SCAN and HSE06 levels of a strained layer in VASP, 2 runs (32 atoms): 1,917 to 2,827 s each on 16 vCPUs (AMD EPYC, Intel Xeon).", "r²SCAN levels of a strained layer, without and with spin–orbit coupling, in VASP, 2 runs (32 atoms): 488 to 1,124 s each on 16 vCPUs (AMD EPYC).", "r²SCAN relaxation of the superlattice in VASP (128 atoms): 3,746 s on 60 vCPUs (Intel Xeon)."]}